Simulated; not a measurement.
{"formula": "CaCuAu", "space_group": "C2/m", "property": "orbital make-up of the electronic states", "method": {"name": "r²SCAN, with Löwdin's projections of the states", "program": "our DFT code", "known_error": "In our tests on 61 crystals, our DFT code and VASP agreed within 0.05 eV on a centre and 1 point on a share nine times in ten, but another choice of orbitals often changes a share by 10 to 60% of itself, and typically moves a centre by 0.1 eV, or by 0.3 for an early metal's d and 0.7 for a metal's p."}, "notes": ["Our DFT code projects the states on free atoms' orbitals, made orthogonal by Löwdin's method, and our own script averages over energy, so counts and shares are approximate.", "A shell's centre is the mean energy of the middle 80% of its filled states, over all its element's atoms, and its marks are the means around their 10% and 90% points. Its count includes its share of the bonds, so a formally empty shell has one too.", "Energies are from the Fermi level, and states are counted down to −12 eV. A shell may have gaps between its marks, so its centre is a mean and needn't be a level. Weight in a distant band can pull a mark far out, and the centre too.", "Densities of states are of both spins, and are converged to about 5%, except beside narrow peaks and in dips. Those at the Fermi level are averaged over about 0.1 eV, so beside a steep edge they take in its tail.", "The empty d shell of Ca is projected on for the shares, and not for the counts.", "The d shell of Ca is wide enough to take in part of the neighbours' states, so its weight at the Fermi level can be too high.", "These states are calculated without spin–orbit coupling, which would split Au 5d."], "caution": "Some of these results are doubtful; see the notes after them.", "values": {"filled_shells": {"Cu 3d": {"electrons_per_atom": 9.9, "centre_eV": -2.69, "lower_mark_eV": -4.0, "upper_mark_eV": -2.1}, "Au 5d": {"electrons_per_atom": 9.8, "centre_eV": -4.89, "lower_mark_eV": -5.6, "upper_mark_eV": -3.3}}, "states_at_the_fermi_level_per_eV_per_atom": 0.33, "mean_states_per_eV_per_atom_in_ranges_from_the_fermi_level": {"−1.5 to 0 eV": 0.31, "−0.3 to 0 eV": 0.3, "0 to 0.3 eV": 0.35, "0 to 1.5 eV": 0.52}, "shares_at_the_fermi_level_percent": {"Ca 3d": 30, "Cu 3d": 7, "Au 5d": 4, "the rest": 59}, "states_at_the_fermi_level_per_eV_per_atom_of_its_element": {"Ca 3d": 0.3, "Cu 3d": 0.065, "Au 5d": 0.043}}, "structure": {"cell": {"a": 10.467, "b": 4.427, "c": 7.064, "beta": 132.42}, "sites": [["Ca", "4i", 0.0471, 0, 0.2939], ["Cu", "4i", 0.3513, 0, 0.2963], ["Au", "4i", 0.3226, 0, 0.877]], "relaxed_in": "r²SCAN", "starting_structure": "a calculated one from the Alexandria database"}, "ground_state": {"method": "r²SCAN", "program": "our DFT code", "energy_above_hull_meV_per_atom": 73, "magnetic_order": "none"}, "notes_on_the_results": {"notes": ["Within 1.5 eV of the Fermi level the density of states, per eV and atom and averaged over about 0.1 eV, is highest (0.63) at +1.25 eV. Within 1.5 eV of the Fermi level it is lowest (0.27) at −0.35 eV.", "The rest of the states lies in shells that aren't named, such as most elements' outer s, or in no orbital, as between the atoms. At the Fermi level it is so large that the named shells are a poor description. Most metals' empty p shells aren't projected on, so their neighbours' counts and shares take in part of that weight."]}, "run_times": {"this_property": ["Our DFT code, r²SCAN single point with density of states, 2 runs (6 atoms, 9×9×9 k-mesh, 17×17×17 k-mesh for the density of states): 40 to 42 s each on 16 vCPUs (AMD EPYC).", "Of these, the runs added for the analysis of the shells (methods run: r²SCAN) used 11 vCPU-minutes.", "Of these, the runs added for the analysis of the Fermi level (methods run: r²SCAN) used 11 vCPU-minutes.", "A calculation may also rest on runs that weren't added for it."]}}